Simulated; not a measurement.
{"formula": "NaMnVCl6", "space_group": "P-31c", "property": "magnetic ordering temperature, exchange couplings and magnons", "method": {"name": "r²SCAN+U (U = 1.7 eV on Mn and 1 eV on V) fit to collinear orders' energies, with a classical Monte Carlo", "program": "The DFT code and UppASD 6.0.2", "known_error": "On oxides and fluorides with a U it was mostly too low, and came within a quarter of the measured ordering temperature for 7 of 9 in our first test but only 1 of 11 in a second, where it gave 0.1 to 2 times the measured one, and it was far too high for a ferromagnetic iodide."}, "notes": ["These values belong to the calculated collinear order, which may well not be the real one, and another order would have others.", "The couplings are from the energies of collinear orders, with the relaxed crystal held. 12 runs were made, in cells of up to 36 atoms. The k-meshes have 12 to 32 points.", "The Curie–Weiss temperature is much rougher than an ordering temperature, and can have the wrong sign where couplings compete.", "A coupling's neighbours are the number of such pairs that an atom of its first site has, on average.", "With a U the couplings and magnons may still be too strong. Classical spins order too low, which can hide that in the temperature.", "The remaining notes are on the crystal's structure and ground state.", "In our tests on five chlorides and bromides, the gap in r²SCAN with a U was up to 1.5 eV too narrow.", "r²SCAN+U can choose the wrong magnetic order, or give one to a crystal that really has none."], "caution": "Some of these results are doubtful; see the notes after them.", "values": {"curie_temperature_K": 10, "mean_field_temperature_K": 20, "curie_weiss_temperature_K": 14, "model_keeps_the_order": true, "magnon_bandwidth_meV": 7.4, "spin_wave_stiffness_meV_Å2": 5.4, "exchange_stiffness_pJ_per_m": 0.07, "mean_spins_with_what_they_induce_μB": {"Mn": 5.0, "V": 2.0}, "chief_couplings": [{"pair": "Mn–V", "distance_Å": 3.68, "neighbours": 3, "J_meV": 1.67}, {"pair": "V–V", "distance_Å": 7.09, "neighbours": 6, "J_meV": 0.05}]}, "structure": {"cell": {"a": 6.378, "c": 12.108}, "sites": [["Na", "2b", 0, 0, 0], ["Mn", "2c", "1/3", "2/3", 0.25], ["V", "2d", "2/3", "1/3", 0.25], ["Cl", "12i", 0.0167, 0.366, 0.6367]], "relaxed_in": "r²SCAN+U (U = 1.7 eV on Mn and 1 eV on V)", "starting_structure": "a calculated one from the Alexandria database"}, "ground_state": {"method": "r²SCAN+U", "program": "dft", "energy_above_hull_meV_per_atom": 0, "magnetic_order": "ferromagnetic", "kind_of_order_is_decided_in_this_method": false}, "notes_on_the_results": {"notes": ["They are fitted to E = −Σ J e·e over pairs of unit vectors, so a positive J favours parallel spins. There are 7 couplings, out to 7.4 Å, which take in those of longer bonds. Of the couplings, 5 are too small to tell from none, and taken as none. The fit misses the energies by 0.09 meV per spin, where those energies span 5.2 meV per spin. So large a misfit could hide weak couplings that matter, so the results are rough.", "All of one atom's couplings add up to: Mn +5.00, V +5.31 meV.", "In the model this order is stable against every small turn, so no spiral, canting or other order lies lower.", "The magnons are from linear spin-wave theory without anisotropy. Their stiffness is the geometric mean of three principal values that run from 1.6 to 10.0 meV Å².", "With the same couplings, quantum spins that all had one S would have mean-field and Curie–Weiss temperatures (S + 1)/S times as large as these classical ones. But the model's moments differ in size, and if the real spins do too, no such factor holds.", "The remaining notes are on the crystal's structure and ground state.", "The magnetic order is undecided, since the lowest states are too close to rank with confidence.", "The gap depends on the order: in r²SCAN+U and on the same k-points, another state, with opposed spins and no net moment, has a gap that is 0.09 eV wider."]}, "run_times": {"this_property": ["r²SCAN+U single point, 5 runs (18 atoms, 32 k-points, spin-polarised): 22 to 29 s each on 4 vCPUs (Intel Xeon), summing to 2.1 min.", "r²SCAN+U single point, 7 runs (36 atoms, 12 k-points, spin-polarised): 19 to 51 s each on 16 vCPUs (Intel Xeon), summing to 3.1 min.", "UppASD, classical Heisenberg Monte Carlo temperature scan with the model's ground state and spin waves (4 spins and 12 couplings per cell, supercells of some thousands of spins): 19 s on 16 vCPUs (Intel Xeon).", "Together these used 63 vCPU-minutes."]}}